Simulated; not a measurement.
{"formula": "Cu3O2(PO4)", "space_group": "Cmc2_1", "property": "band gap and magnetic moments under pressure", "method": {"name": "r²SCAN, from cells of slightly less and more volume with the shape and atoms relaxed, at 0 K", "program": "dft", "known_error": "In our tests of r²SCAN on nine mostly stiff crystals without moments, the gap's dE/d ln V was on average 1.0 eV from the measured one and its dE/dP 7 meV per GPa, though a soft crystal's error per GPa can be many times that, and those tests say nothing of a magnet's slopes."}, "notes": ["The remaining notes are on the crystal's structure and ground state.", "r²SCAN can choose the wrong magnetic order, or give one to a crystal that really has none."], "caution": "Some of these results are doubtful; see the notes after them.", "values": {"gap_slope_with_pressure_meV_per_GPa": null, "gap_slope_with_log_volume_eV": null, "least_direct_gap_slope_with_log_volume_eV": 0.41, "log_moment_slope_with_log_volume": -0.15, "hydrostatic_bulk_modulus_GPa": 45.1}, "structure": {"cell": {"a": 7.934, "b": 11.407, "c": 5.094}, "sites": [["Cu", "4a", 0, 0.012, 0], ["Cu", "8b", 0.1871, 0.3755, 0.1061], ["P", "4a", 0, 0.3013, 0.5557], ["O", "4a", 0, 0.3293, 0.8549], ["O", "4a", 0, 0.4138, 0.3742], ["O", "8b", 0.1594, 0.2364, 0.4715], ["O", "8b", 0.1604, 0.0139, 0.7471]], "relaxed_in": "r²SCAN", "starting_structure": "a calculated one from the Alexandria database"}, "ground_state": {"method": "r²SCAN", "program": "dft", "energy_above_hull_meV_per_atom": 72, "band_gap_eV": 0.89, "magnetic_order": "antiferromagnetic"}, "notes_on_the_results": {"notes": ["With 2% less and more volume (steps of 0.02 in ln V), and the shape and atoms relaxed, in the same magnetic order, the pressure changes by +0.97 and −0.83 GPa, which is a bulk modulus of 45.1 GPa. Each 1% of volume changes a by 0.08%, b by 0.75% and c by 0.17%.", "The r²SCAN gap changes by −34 meV when squeezed and by +7 meV when stretched. Those make no single slope, as the bottom of the conduction bands moves to another k-point when squeezed. The squeezed side alone gives a dE/d ln V of 1.71 eV and the stretched side 0.35, and neither counts as a result.", "The least direct gap changes by −11 meV when squeezed and by +6 meV when stretched, so its dE/d ln V is 0.41 eV and its dE/dP is −9.1 meV per GPa. The two sides differ, so that slope is rough.", "The integral of the spin density's size, which is 0.21 μB per atom, changes by +0.28% when squeezed and by −0.31% when stretched, so d ln m/d ln V is −0.15.", "A slope of under 1 eV in the volume is within the method's error, so even its sign is unsure.", "The remaining notes are on the crystal's structure and ground state.", "Without a U, the gap in r²SCAN of a compound with moments on an open d shell can be several times too narrow."]}, "run_times": {"this_property": ["r²SCAN relaxation in a fixed cell, 6 runs (40 atoms, 96 k-points, spin-polarised): from 99 s (4 steps) to 2.2 min (6 steps) on 16 vCPUs (AMD EPYC), summing to 12 min.", "r²SCAN single point with band energies, 3 runs (40 atoms, 96 k-points, spin-polarised): from 63 s (bands at 28 k-points) to 1.7 min (bands at 55 k-points) on 16 vCPUs (AMD EPYC), summing to 4.1 min.", "Together these used 4.2 vCPU-hours."]}}